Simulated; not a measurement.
{"formula": "Cu2MgSnS4", "space_group": "I-42m", "property": "doping limits", "method": {"name": "r²SCAN supercells of the charged native defects, at one k-point, corrected for their size, and set against HSE06's band edges", "program": "VASP 6.6.1, with our DFT code for the band edges and the permittivity, and pydefect 0.10.1 for the correction", "known_error": "Where two crystals' limits differed by 0.75 eV or more, the one with the lower value had reached the higher measured carrier density in 26 of 26 p-type pairs, mostly against three oxides, and 36 of 47 n-type ones, and in wide gaps the limits can be too hopeful by 0.7 eV or more."}, "notes": ["The limits are from vacancies of Cu, Mg, Sn and S; interstitial Cu, Mg, Sn and S; the antisites S on Cu, S on Mg, S on Sn, Cu on S, Mg on S, Mg on Cu, Sn on Cu, Sn on Mg, Cu on Mg, Cu on Sn, Mg on Sn and Sn on S. Net charges are in brackets, with any spin. With its electrons paired, each is taken at its usual charges, or, if it has none, at growing charges of both signs, up to one that is too great for it, and beyond 4 only as far as its ions' full charges lead. Unpaired electrons are tried where one of those states has a level for them. A listed state needn't be the defect's stable one anywhere in the gap, and at a high charge may include carriers that the host traps beside it. The supercell has 48 atoms, and its images lie 10.3 Å apart. There, at one mean-value k-point, away from Γ, VASP relaxed 70 defect structures with PBEsol, and then, with r²SCAN, each defect's best at each charge that it held. A relaxation stops, often at its first step in the second functional, once it is predicted to gain under 4 meV more in the first or 8 meV in the second, and that gain is counted. One that runs out of steps may have up to 50 meV left. The size correction (after Kumagai and Oba) uses a static permittivity of 9.9 to 10.2 by axis.", "A limit is the Fermi level at which the first of these native defects costs nothing, and says nothing of whether a dopant dissolves or is shallow.", "The remaining notes are on the crystal's structure and ground state.", "r²SCAN puts Cu's and Ag's filled d levels too high, so such a compound's gap is typically 0.6 to 1.1 eV too narrow, and can close."], "caution": "Some of these results are doubtful; see the notes after them.", "structure": {"cell": {"a": 5.523, "c": 10.813}, "sites": [["Cu", "4d", 0, 0.5, 0.25], ["Mg", "2a", 0, 0, 0], ["Sn", "2b", 0, 0, 0.5], ["S", "8i", 0.2484, 0.2484, 0.3641]], "relaxed_in": "r²SCAN", "starting_structure": "a calculated one, made by putting other elements into a structure from the Materials Project or the Crystallography Open Database and relaxing it with the learned potential PET-OMat"}, "values": {"host_band_gap_eV": 1.48, "p_type_limit_above_valence_band_eV": 0.28, "n_type_limit_below_conduction_band_eV": 0.54, "growth_for_these_limits": "the best for each doping"}, "ground_state": {"method": "r²SCAN", "program": "our DFT code", "energy_above_hull_meV_per_atom": 19, "magnetic_order": "none"}, "notes_on_the_results": {"notes": ["Aligned by the mean electrostatic potential, HSE06's valence-band top lies 0.73 eV below r²SCAN's, and its conduction-band bottom 0.11 eV above r²SCAN's, whose gap is 0.64 eV with the supercell's settings. These values leave out spin–orbit coupling, which narrows the ground state's gap by 0.03 eV. The chemical potentials are bounded by the crystal's competing phases, calculated in our DFT code with r²SCAN at 0 K. Any lower form of its own formula is ignored. These energies put the crystal 19 meV per atom above its competing phases of other formulas, which is within the functional's error, so it is taken as level with them, which narrows the chemical potentials' range or fixes them.", "p-type limit: 0.28 eV, counted from the valence-band top into the gap. With the Fermi level there, Mg on Cu (+) costs nothing. By HSE06's edges that is too near the edge to tell whether p-type doping is hindered. This is with chemical potentials, counted from the elements at 0 K, of −0.33 eV for Cu, −2.85 eV for Mg, −0.47 eV for Sn and −0.50 eV for S, in equilibrium with solid MgS from the Materials Project, solid SnS from the Materials Project, solid Cu₃SnS₄ from Alexandria and solid Sn₂S₃ from the Materials Project. The limit depends on how stable solid Cu₃SnS₄ really is, for which only a predicted structure was used.", "In that growth, with the Fermi level at the valence-band top, the formation energies, in the order in which the donors would pin it, are −0.28 eV for Mg on Cu (+), −0.33 eV for Sn on Mg (2+), 0.63 eV for Sn on Cu (3+), 0.25 eV for Sn on Mg (+, spin 1/2), 0.70 eV for Sn on Cu (2+, spin 1/2), 0.70 eV for interstitial Cu (+), 1.55 eV for interstitial Mg (2+), 1.02 eV for Sn on Cu (+), 2.81 eV for Mg on S (2+), 3.01 eV for interstitial Sn (2+), 2.14 eV for Cu on S (+), 2.55 eV for S on Cu (+) and 4.28 eV for interstitial Sn (+, spin 1/2). Mg on Cu (+) has 4 S at 2.42 Å, where Cu had 4 S at 2.31 Å.", "n-type limit: 0.54 eV, counted from the conduction-band bottom into the gap. With the Fermi level there, Cu on Mg (−) costs nothing. This is in the same growth. The limit depends on how stable solid Cu₃SnS₄ really is, for which only a predicted structure was used.", "In that growth, with the Fermi level at the conduction-band bottom, the formation energies, in the order in which the acceptors would pin it, are −0.54 eV for Cu on Mg (−), −0.20 eV for the Cu vacancy (−), −0.09 eV for the Mg vacancy (2−), 0.33 eV for Mg on Sn (2−), 0.84 eV for Cu on Sn (2−, spin 1/2), 1.49 eV for Cu on Sn (3−), 3.38 eV for S on Mg (4−), 0.92 eV for the Mg vacancy (−, spin 1/2), 3.83 eV for the Sn vacancy (4−), 2.89 eV for S on Mg (3−, spin 1/2), 1.95 eV for S on Mg (2−), 2.99 eV for the Sn vacancy (3−, spin 1/2), 2.39 eV for the S vacancy (2−), 2.46 eV for interstitial S (2−), 1.28 eV for Mg on Sn (−, spin 1/2), 4.30 eV for Cu on S (3−), 6.66 eV for Mg on S (4−), 3.46 eV for Cu on S (2−, spin 1/2), 3.63 eV for Sn on S (2−), 2.08 eV for S on Mg (−, spin 1/2), 4.99 eV for Mg on S (2−), 3.08 eV for Sn on S (−, spin 1/2) and 3.08 eV for Cu on S (−). Where a defect costs more at a greater charge, by these energies it never takes that charge with the Fermi level in the gap. For a lower form of Mg on S (4−) and Mg on S (5−) there is only a rough estimate from PBEsol, by which each would pin the Fermi level later. Cu on Mg (−) has 4 S at 2.32 Å, where Mg had 4 S at 2.45 Å.", "The S vacancy (2+), the S vacancy (+), interstitial Sn (4+), interstitial Sn (3+), S on Cu (3+), S on Cu (2+), S on Mg (2+), S on Mg (+), S on Sn (2+), S on Sn (+), Cu on S (3+), Cu on S (2+), Mg on S (4+) and Mg on S (3+) are left out, since each doesn't hold that charge here, and takes electrons from the valence band or from distant atoms. The S vacancy (−) is left out, since it doesn't hold that charge here, and gives electrons to the conduction band or to distant atoms. Whether a defect holds a charge was tested only in PBEsol or r²SCAN, so a state that is left out might be held with the Fermi level between r²SCAN's band edge and HSE06's. The p-type limit lies beyond r²SCAN's own band edge, so such a state could pin the Fermi level sooner. A hole or an electron in a wide orbital that is made of a band's own states is taken to move with that band's edge from r²SCAN to HSE06. The formation energies above include that change, which is 0.73 eV for interstitial Sn (+, spin 1/2), 0.73 eV for the Mg vacancy (−, spin 1/2), 0.11 eV for S on Mg (3−, spin 1/2) and 0.73 eV for Mg on Sn (−, spin 1/2)."]}, "run_times": {"this_property": ["Our DFT code, HSE06 single point with band energies (8 atoms, 5×5×5 k-mesh, bands at 1 k-point): 47 s on 16 vCPUs (AMD EPYC).", "Our DFT code, r²SCAN single point with band energies (8 atoms, 147 k-points, bands at 4 k-points): 9 s on 4 vCPUs (AMD EPYC).", "Our DFT code, r²SCAN DFPT Γ-point phonons, permittivity and Born charges with their ground state (8 atoms, 245 k-points, 980-point k-mesh for the density and further k-points of its own for the field's response): 80 s on 16 vCPUs (AMD EPYC).", "pydefect, finite-size charge corrections, 106 runs: 1 to 3 s each on 4 vCPUs, summing to 3.3 min.", "Its runs, timed or not, include those on the perfect crystal, and any on an element, but not those behind its hull of competing phases."]}}